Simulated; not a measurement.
{"formula": "La3Pd2Sn3", "space_group": "Cmcm", "property": "Mössbauer parameters", "of": {"nucleus": "119Sn"}, "method": {"name": "r²SCAN", "program": "dft", "known_error": "In our tests its isomer shifts missed 27 measured ones by 0.12 mm/s on average, and its splittings were typically a quarter off, and too large for tin(II)."}, "notes": ["The parameters are for atoms at rest. Velocities are for the γ ray of 23.87 keV. The splitting has the sign of eQVzz, for the excited level's tabulated quadrupole moment Q of −132 mb (Stone, IAEA, INDC(NDS)-0833, 2021). A site's number counts its element's sites in the structure's order.", "The isomer shift is against CaSnO₃ or SnO₂, from the density at the nucleus by a straight line that is fitted to the measured shifts of 27 sites. How well it ranks similar crystals hasn't been tested.", "Spin–orbit coupling is left out, which can move the gradients at and beside Sn. In our tests it moved some heavy elements' by next to nothing, and Bi's in Bi₂Se₃ by over half."], "values": {"sites": {"Sn1": {"isomer_shift_mm_per_s": 1.8, "quadrupole_splitting_mm_per_s": -0.54, "Vzz_1e21_V_per_m2": 6.37, "asymmetry": 0.3, "Vzz_axis": "along c"}, "Sn2": {"isomer_shift_mm_per_s": 1.87, "quadrupole_splitting_mm_per_s": -1.42, "Vzz_1e21_V_per_m2": 17.1, "asymmetry": 0.18, "Vzz_axis": "along b"}}, "mean_isomer_shift_mm_per_s": 1.85}, "structure": {"cell": {"a": 4.721, "b": 11.319, "c": 15.935}, "sites": [["La", "4c", 0, 0.1329, 0.25], ["La", "8f", 0, 0.4058, 0.1072], ["Pd", "8f", 0, 0.3027, 0.6033], ["Sn", "4c", 0, 0.8362, 0.25], ["Sn", "8f", 0, 0.1202, 0.038]], "relaxed_in": "r²SCAN", "starting_structure": "a calculated one from the Alexandria database"}, "ground_state": {"method": "r²SCAN", "program": "dft", "energy_above_hull_meV_per_atom": 9, "magnetic_order": "none"}, "notes_on_the_results": {"notes": ["By Löwdin's projections, Sn1's valence shell holds 1.36 s and 3.19 p electrons, of which the p orbital along the axis of Vzz holds 1.01 electrons, and the two across it 1.09 each on average; Sn2's valence shell holds 1.38 s and 2.94 p electrons, of which the p orbital along the axis of Vzz holds 0.84 electrons, and the two across it 1.05 each on average. These counts move charge from anions to cations, so they compare only between sites with like neighbours, and to about 0.03 electron. In our tests such counts followed large changes of a gradient, but not always those of about 10%. In a few test crystals an s electron was worth about +3.6 mm/s of shift, and a p electron −0.4."]}, "run_times": {"this_property": ["r²SCAN single point with electric field gradients, 2 runs (16 atoms): 17 s (288 k-points) and 26 s (480 k-points) on 16 vCPUs (AMD EPYC).", "r²SCAN single point (16 atoms, 288 k-points): 32 s on 16 vCPUs (AMD EPYC).", "Together these used 20 vCPU-minutes."]}}